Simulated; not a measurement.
{"formula": "Be2Sn2As3P", "space_group": "C2", "property": "point defect", "of": {"defect": "Be vacancy"}, "method": {"name": "r²SCAN supercell at one k-point, searched from several starting structures in PBEsol, corrected for its size, and set against HSE06's band edges", "program": "VASP 6.6.1, with our DFT code for the band edges and the permittivity, and pydefect 0.10.1 for the correction"}, "notes": ["Charges from +2 to −2 were calculated, in a supercell of 48 atoms whose images lie 10.4 Å apart. There, at one mean-value k-point, away from Γ, VASP relaxed 31 defect structures with PBEsol, and then, with r²SCAN, the best at each charge that the defect held. A relaxation stops, often at its first step in the second functional, once it is predicted to gain under 4 meV more in the first or 8 meV in the second, and that gain is counted. One that runs out of steps may have up to 50 meV left. The size correction (after Kumagai and Oba) uses a static permittivity of 12.8 to 13.1 by axis.", "At a charge of 0 or above, the vacancy's holes can bond the anions around it in many ways. So further starting structures brought those anions together, or moved one towards the empty site. The most promising new structures, if any, were also relaxed in r²SCAN, and count where it finds them clearly lower. A still lower one isn't ruled out."], "values": {"host_band_gap_eV": 1.36, "stable_charges": [2, 1, 0, -2], "further_charges_may_be_stable": true, "transition_levels": [{"charges": "+2/+1", "above_valence_band_eV": 0.34, "below_conduction_band_eV": 1.02}, {"charges": "+1/0", "above_valence_band_eV": 0.43, "below_conduction_band_eV": 0.93}, {"charges": "0/-2", "above_valence_band_eV": 0.44, "below_conduction_band_eV": 0.92}], "formation_energy_with_fermi_level_at_valence_band_top_eV": {"+2": 1.43, "+1": 1.77, "0": 2.21, "-1": 2.74, "-2": 3.09}, "formation_energy_with_fermi_level_in_mid_gap_eV": 1.72, "growth_for_these_energies": {"favours_the_defect": "most", "chemical_potentials_from_elements_at_0_K_eV": {"Be": -0.7}, "in_equilibrium_with": ["elemental Sn", "solid BeSnAs₂ from the Materials Project", "solid SnAs (structure by analogy)"]}, "opposite_growth": {"chemical_potentials_from_elements_at_0_K_eV": {"Be": -0.23}, "in_equilibrium_with": ["solid BeP₂ from the Materials Project", "solid Be₃P₂ (structure by analogy)"], "adds_to_formation_energy_eV": 0.47}, "unpaired_electrons": {"+2": 0, "+1": 1, "0": 0, "-2": 0}, "capture_of_a_carrier": {"charge_before": 0, "captures": "electron", "zero_phonon_line_eV": 0.83, "relaxation_energy_eV": 0.95, "mean_phonon_energy_meV": 7, "huang_rhys_factor": 136.2, "classical_barrier_to_nonradiative_capture_eV": 0.0, "emission_peak_if_radiative_eV": null, "emission_width_at_300_K_eV": null}}, "structure": {"cell": {"a": 12.473, "b": 5.562, "c": 5.561, "beta": 116.28}, "sites": [["Be", "4c", 0.1214, 0, 0.3804], ["Sn", "4c", 0.1241, 0.4876, 0.87], ["As", "2a", 0, 0.7955, 0], ["As", "4c", 0.2499, 0.7439, 0.6952], ["P", "2b", 0, 0.1954, 0.5]], "relaxed_in": "r²SCAN", "starting_structure": "a calculated one from the Open Quantum Materials Database"}, "ground_state": {"method": "r²SCAN", "program": "our DFT code", "energy_above_hull_meV_per_atom": 3, "magnetic_order": "none"}, "notes_on_the_results": {"notes": ["Aligned by the mean electrostatic potential, HSE06's valence-band top lies 0.21 eV below r²SCAN's, and its conduction-band bottom 0.16 eV above r²SCAN's, whose gap is 0.99 eV with the supercell's settings. These values leave out spin–orbit coupling, which narrows the ground state's gap by 0.09 eV. Unless it is said below, a deep level stays put while those edges move, so its depth changes by that edge's shift.", "The level (0/−2) takes more than one electron at once, but there the charge −1 lies 0.09 eV higher, so near that a negative U isn't shown.", "At a charge of −2, its nearest P (at first 2.19 Å away) moves by under 0.05 Å on average, and its 3 nearest As (at first 2.28 Å away) move about 0.1 Å inwards. At a charge of 0, one As atom nearby moves 1.6 Å towards the site, and then has 1 P at 2.44 Å and 2 As at 2.67 to 2.71 Å. At a charge of +1, with one unpaired electron and 63% of the atoms' spin on two Sn and two As, one As atom nearby moves 2.0 Å, into the empty site, and then has 1 P at 2.39 Å and 2 As at 2.50 Å. At a charge of +2, one As atom nearby moves 2.1 Å, into the empty site, and then has 1 P at 2.37 Å and 2 As at 2.46 to 2.49 Å.", "These energies put the crystal 3 meV per atom above its competing phases of other formulas, which is within the functional's error, so it is taken as level with them, which narrows the chemical potentials' range or fixes them.", "At a charge of 0 the defect can capture an electron from the conduction-band bottom, which frees 0.83 eV. The atoms then move, by 13.4 amu^½ Å in mass-weighted distance, and give 0.95 eV to phonons, which is more than that, so it gives off no light. By the forces that set off that motion, the phonons' mean energy is 7 meV, and so the Huang–Rhys factor is 136. The two states' parabolas cross 0.00 eV up, which is the classical barrier to capture without light. Any error in HSE06's gap passes into these energies. This capture is at the level (0/−1), 0.53 eV above the valence-band top and 0.83 eV below the conduction-band bottom. That isn't among the levels above, since the state at a charge of −1 misses being stable by 0.09 eV where it comes nearest. In that state, with one unpaired electron, its nearest P (at first 2.19 Å away) moves about 0.05 Å outwards, and its 3 nearest As (at first 2.28 Å away) move about 0.1 Å inwards. Stiff modes rule the phonons' mean energy, so the Huang–Rhys factor is a lower bound. In our tests in GaN, this method's emission peaks were 0.15 to 0.9 eV too low.", "The charge +1 is stable by only 0.05 eV, which is within this method's error, so it may not be stable at all. At a charge of +1 and +2 it has in effect become As on Be's site beside a vacancy of As. No barrier to that change was calculated, so a plain vacancy may persist, with other levels. Only the nearest neighbours are listed, so longer bonds may be left out.", "The remaining notes are on the crystal's structure and ground state.", "At its size, the gap in r²SCAN is typically 20 to 40% too narrow, by our tests, and can be under half the real one."], "on_the_method": {"known_error": "This sort of defect wasn't checked systematically, but donors' levels deeper than 0.1 eV were 0.4 eV from measured ones on average, and anion vacancies' 0.6 eV; formation energies were 0.5 eV off for Schottky and Frenkel pairs, nearly all in halides, and a like calculation of neutral oxygen vacancies was 0.8 eV off."}}, "run_times": {"this_property": ["Our DFT code, r²SCAN single point (8 atoms, 48 k-points): 5 s on 4 vCPUs (AMD EPYC 9R45).", "Our DFT code, HSE06 single point with band energies (8 atoms, 5×5×5 k-mesh, bands at 3 k-points): 2.9 min on 16 vCPUs (AMD EPYC).", "Our DFT code, r²SCAN single point with band energies (8 atoms, 135 k-points, bands at 4 k-points): 10 s on 4 vCPUs (Intel Xeon 6975P-C).", "Our DFT code, r²SCAN DFPT Γ-point phonons, permittivity and Born charges with their ground state (8 atoms, 128 k-points, 432-point k-mesh for the density and further k-points of its own for the field's response): 55 s on 16 vCPUs (AMD EPYC).", "pydefect, finite-size charge corrections, 23 runs: 1 to 3 s each on 4 vCPUs (AMD EPYC), summing to 52 s.", "Its runs, timed or not, include those on the perfect crystal, and any on an element, but not those behind its hull of competing phases."]}}